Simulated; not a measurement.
{"formula": "K2Se2O7", "space_group": "C2/c", "property": "Bader charges", "method": {"name": "r²SCAN, with Bader's analysis of the density", "program": "our DFT code", "known_error": "In our tests on over 100 crystals, our DFT code's and VASP's mean charges of an element differed by 0.01 e in the median, and by about 0.3 e at most, in perchlorates, where our DFT code's match a calculation with all the electrons."}, "notes": ["Sites are numbered by element in the order of the structure's list, and are given only where an element's atoms differ by 0.05 e or more.", "A Bader charge is not an oxidation state: in a salt it's usually smaller, and in an alloy it also counts how the atoms share the space.", "Our own script averages the atoms' charges, and gives any maximum of the density on a bond between two like atoms of a non-metal or metalloid to those atoms.", "The remaining notes are on the crystal's structure and ground state.", "The gap in r²SCAN is typically 20 to 30% too narrow, by our tests."], "caution": "The crystal's structure or ground state is in some doubt; see the notes after the results.", "structure": {"cell": {"a": 12.833, "b": 7.536, "c": 7.499, "beta": 93.84}, "sites": [["K", "8f", 0.1454, 0.1469, 0.3668], ["Se", "8f", 0.1064, 0.321, 0.8717], ["O", "4e", 0, 0.5655, 0.25], ["O", "8f", 0.0557, 0.1988, 0.0216], ["O", "8f", 0.1632, 0.2001, 0.7279], ["O", "8f", 0.174, 0.4889, 0.9462]], "relaxed_in": "r²SCAN", "starting_structure": "a calculated one from the Materials Project"}, "values": {"mean_charges_e": {"K": 0.9, "Se": 2.9, "O": -1.09}, "charges_of_unlike_sites_e": {"O1": -1.03, "O2": -1.1, "O3": -1.1, "O4": -1.08}, "mean_basin_volumes_Å3": {"K": 19.6, "Se": 8.8, "O": 17.6}}, "ground_state": {"method": "r²SCAN", "program": "our DFT code", "energy_above_hull_meV_per_atom": 0, "magnetic_order": "none"}, "notes_on_the_results": {"notes": ["The remaining notes are on the crystal's structure and ground state.", "Learned potentials relaxed some other structures of this formula and put them higher, and DFT didn't calculate them, so one may still be lower."]}, "run_times": {"this_property": ["Our DFT code, r²SCAN single point with Bader charges (22 atoms, 5×5×5 k-mesh): 16 s on 16 vCPUs (AMD EPYC)."]}}